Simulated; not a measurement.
{"formula": "NaInTe2", "space_group": "I4/mcm", "property": "relaxed structure and ground state", "method": {"name": "B3LYP", "program": "dft", "in_general": "The crystal is relaxed with density functional theory in a plane-wave PAW code, using B3LYP, a hybrid functional that was fitted to molecules, with a fifth of exact exchange, with spin. DFT starts from a learned potential's guess (PET-MAD or PET-OMat) where that lies near the starting structure, and from the starting structure too where the guess goes far. A few collinear magnetic orders are tried wherever a moment survives, and the relaxation keeps the starting symmetry unless such an order lowers it. All this is at 0 K, for perfectly ordered crystals, without zero-point energy, spin–orbit coupling, a Hubbard U or long-range dispersion forces. Here r²SCAN relaxes each crystal first and searches its magnetic orders. B3LYP then relaxes it again on a coarser k-mesh, and its energy is corrected to the usual mesh by the change that r²SCAN shows between the two. In HSE06, where we tested it, that leaves an error of about 2 meV per atom in an insulator, and up to 20 in a metal. Where both functionals give a crystal no moments and a gap of over 0.15 eV, and r²SCAN shows that the coarser mesh displaces its structure, that is corrected in the same way.", "caveats": ["Spin–orbit coupling, which is left out, may narrow this gap. In our tests on 257 tellurides, pooled over methods from PBE and r²SCAN to hybrids and G₀W₀, it took 0.2 eV off the gap in the median, and up to 0.6."]}, "values": {"volume_Å3_per_atom": 34.53, "density_g_per_cm3": 4.73, "formation_energy_eV_per_atom": -0.727, "band_gap_eV": 1.78, "least_direct_gap_eV": 1.93, "magnetic_order": "none"}, "structure": {"cell": {"a": 8.633, "c": 7.412}, "sites": [["Na", "4a", 0, 0, 0.25], ["In", "4b", 0, 0.5, 0.25], ["Te", "8h", 0.1774, 0.6774, 0]], "relaxed_in": "B3LYP", "starting_structure": "a measured one from the Crystallography Open Database", "before_relaxation": {"space_group": "I4/mcm", "cell": {"a": 8.33, "c": 7.27}, "sites": [["Na", "4a", 0, 0, 0.25], ["In", "4b", 0, 0.5, 0.25], ["Te", "8h", 0.18, 0.68, 0]]}}, "measured": ["Measured at an unlisted temperature: a = 8.330 Å and c = 7.270 Å (Zeitschrift für Naturforschung B 27, 1308, 1972; COD 7222839). The relaxed volume is 9.5% larger. In the measured cell, the relaxed fractional coordinates put every atom within 0.04 Å of its measured place."], "notes_on_the_results": {"notes": ["Relaxed NaInTe₂: space group I4/mcm, 8 atoms in the primitive cell, 34.53 Å³ per atom, 4.73 g/cm³", "Neighbours: Na has 8 Te at 3.68 Å. In has 4 Te at 2.85 Å [InTe₄ tetrahedron, angles 99 to 115°]. Te has 2 In at 2.85 Å (81° apart) and 4 Na at 3.68 Å. The shortest Na–Na distance is 3.71 Å and In–In 3.71 Å.", "Formation energy: −0.727 eV per atom, from bcc Na (space group Im-3m), tetragonal In (space group I4/mmm) and trigonal Te (space group P3_121).", "Magnetism: no moments.", "r²SCAN had relaxed the crystal to 31.83 Å³ per atom.", "Band gap (B3LYP): 1.78 eV, indirect, from a point near k = (0.25, 0.25, 0) to the zone-boundary point k = (1, 0, 0). The least direct gap is 1.93 eV, at the zone-boundary point k = (1, 0, 0). Spin–orbit coupling, which is left out, may narrow this gap. In our tests on 257 tellurides, pooled over methods from PBE and r²SCAN to hybrids and G₀W₀, it took 0.2 eV off the gap in the median, and up to 0.6. On this structure r²SCAN's gap is 1.10 eV, and its least direct gap is 1.22 eV. Here k is in the reciprocal axes of the conventional cell."]}, "run_times": {"this_calculation": ["r²SCAN single point, 3 runs (8 atoms): from 4 s (3×3×3 k-mesh) to 12 s (6×6×6 k-mesh) on 4 vCPUs (AMD EPYC), summing to 22 s.", "r²SCAN relaxation (8 atoms, 32 k-points, 6 steps): 9 s on 4 vCPUs (AMD EPYC).", "r²SCAN relaxation (8 atoms, 192 k-points, 4 steps): 6 s on 16 vCPUs (AMD EPYC).", "B3LYP relaxation (8 atoms, 3×3×3 k-mesh, 5 steps): 44 s on 16 vCPUs (AMD EPYC).", "r²SCAN single point with band energies, 2 runs (8 atoms, 32 k-points): 5 s (bands at 12 k-points) and 8 s (bands at 37 k-points) on 4 vCPUs (AMD EPYC).", "B3LYP single point with band energies, 2 runs (8 atoms, 4×4×4 k-mesh): 36 s (bands at 1 k-point) and 72 s (bands at 4 k-points) on 16 vCPUs.", "Together these used 45 vCPU-minutes."]}}